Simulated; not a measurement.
{"material": "amorphous SiO₂/largely crystalline HfO₂ with an oxide layer of 75% La and 25% Ga", "family": "dipole layers between amorphous silica and largely crystalline hafnia", "design": {"dopant": "La", "codopant": "Ga", "share": 25}, "added_cations_1e14_per_cm2": {"Ga": 1.81, "La": 5.44}, "method": "Learned potentials made this structure. NEP89 quenched the two films, and PET-MAD relaxed them, and then, with every mass set to 25 u, melted the middle of the stack at 5000 K, held it at 3200 K for 4.5 ps, cooled it to 1400 K in 9 ps and then to 100 K, and relaxed it. r²SCAN at 500 eV (PAW, Γ point, dipole correction) then relaxed it for up to 12 steps, towards 0.12 eV/Å. Atoms tagged 0 stayed where the potentials put them, and those tagged 2 moved as one body. The undoped stacks' and crystalline oxides' values were calculated beforehand in the DFT code, with the same PAW files. A threshold shift is the vacuum step of a blank, which is the same stack with a layer of HfO₂, less this stack's.", "check_against_measurements": "This method missed its check: for six elements, differences between mean shifts were 0.32 V off, where 0.25 was allowed and predicting no change gives 0.44. That supports a large change's direction, and not its size. The other quantities are unchecked. No measured shift was compared for Ga.", "limits": "There is no silicon channel, gate metal or fixed charge, and the layer was put at the interface by hand. The potentials have no explicit long-range electrostatics. PET-MAD's energies favour large dipoles more than r²SCAN's do, so it probably exaggerates differences between layers. The slab's free faces can set its gap. The melt's height is fixed by an assumed volume for each oxide, which the added thickness mostly repeats.", "note": "This is one small glass. Its step scatters from glass to glass by 0.6 to 1.2 V, depending on the layer, so only the mean of many is a prediction. A state's shares are as the DFT code divides it among the atoms, and another division would give other shares.", "zero_of_the_shifts": "The blank only adds HfO₂ to HfO₂, which should shift nothing, yet its vacuum step lies 0.26 ± 0.05 V from that of the stack with no layer, for an unknown cause. So the zero of these shifts is unsure by about that much, and those from the blank were mostly more negative than the measured ones.", "threshold_shift_of_all_cells_V": {"mean": -0.557, "standard_error": 0.062, "cells": 128, "mean_from_the_stack_with_no_layer": -0.292}, "r2SCAN": {"vacuum_step_hafnia_less_silica_eV": -0.935, "slab_gap_eV": 4.266, "highest_filled_state_shares": {"O": 0.93, "Si": 0.0, "Hf": 0.02, "La": 0.03, "Ga": 0.02}, "lowest_empty_state_shares": {"O": 0.4, "Si": 0.0, "Hf": 0.6, "La": 0.0, "Ga": 0.0}, "threshold_shift_V": -0.447, "largest_force_left_eV_per_angstrom": 0.55, "dopants": {"Ga": {"effective_coordination_number": 4.46, "oxygen_bond_angstrom": 1.911, "share_of_its_oxygens_on_Si": 0.0, "share_of_its_oxygens_on_Hf": 0.8}, "La": {"effective_coordination_number": 5.28, "oxygen_bond_angstrom": 2.414, "share_of_its_oxygens_on_Si": 0.3, "share_of_its_oxygens_on_Hf": 0.7}}, "Si_O_Si_bridges": 44, "oxygens_on_one_Si": 8, "O_O_bonds": 0}, "structure_from_the_learned_potentials": {"cell_angstrom": [10.5, 10.5, 29.0], "elements": "O O O O O O O O Si O Si O O O Si O Si O O Si O Si O O Si Si Si O O O Si O O O Si O Si O O O Si O O O O O O O O Si Si Si Si O Si O O O O Si O O Si O Si O Si O O O Si Si Hf O O Hf Hf O O O O Hf O O O O O Hf O Hf O O O O Hf O O Hf O Hf O Hf O O O O O O Hf O O O O Hf Hf Hf O Hf O O Hf O O O Hf O Hf O O O Hf Hf O O Hf O Hf O O O Hf O Hf O O La O O Ga La O La Ga O O O La O O O O La O La", "tags": "00101010110110110010100000011110010101010110100010100010111100111010101121212222121221211112112121121212221122221211212211212212212211211112121111111111111111111111", "positions_angstrom": [[5.346, 7.885, 5.344], [6.791, 5.822, 5.745], [6.476, 10.346, 10.177], [0.037, 2.566, 6.56], [5.479, 5.752, 11.837], [3.437, 4.273, 7.979], [8.142, 6.291, 12.042], [1.665, 0.792, 5.592], [3.76, 9.087, 11.087], [6.782, 6.122, 18.082], [1.586, 2.216, 6.354], [7.291, 5.132, 9.769], [0.977, 9.814, 9.949], [2.336, 8.826, 7.09], [7.673, 0.658, 9.398], [1.871, 3.787, 9.758], [7.77, 0.373, 6.193], [4.191, 5.452, 5.721], [3.632, 4.292, 16.302], [1.474, 7.513, 7.567], [5.511, 1.91, 11.871], [8.383, 5.905, 6.014], [7.542, 0.557, 7.788], [5.347, 9.317, 7.541], [9.937, 8.491, 5.804], [5.214, 8.133, 8.655], [2.143, 9.734, 5.729], [0.608, 3.888, 11.955], [5.19, 8.693, 11.814], [3.964, 8.599, 9.553], [10.432, 0.46, 10.54], [5.153, 6.782, 7.74], [8.458, 3.424, 7.88], [3.047, 2.586, 12.3], [2.932, 2.97, 8.794], [3.533, 0.159, 11.309], [5.375, 6.476, 6.143], [7.867, 8.776, 11.851], [8.534, 5.994, 7.639], [2.427, 8.219, 11.51], [9.028, 3.075, 6.382], [7.28, 3.889, 12.05], [9.862, 4.597, 9.665], [8.937, 9.77, 5.894], [10.302, 7.705, 11.186], [9.098, 7.178, 5.268], [3.725, 9.862, 5.288], [1.899, 6.135, 6.787], [9.05, 10.457, 9.836], [8.52, 4.809, 8.75], [6.572, 8.918, 10.923], [2.922, 4.879, 6.548], [5.168, 9.394, 5.912], [10.449, 7.977, 7.259], [10.45, 8.511, 14.913], [0.84, 8.941, 5.025], [6.474, 7.886, 9.666], [0.114, 1.99, 9.978], [0.071, 0.473, 12.111], [0.366, 3.541, 10.401], [6.382, 10.398, 5.479], [2.355, 1.893, 7.741], [1.126, 8.284, 10.448], [3.988, 2.301, 9.804], [7.068, 2.332, 11.713], [8.192, 1.866, 5.685], [4.009, 1.715, 11.35], [2.261, 3.598, 5.756], [1.528, 7.312, 9.192], [8.988, 4.465, 5.53], [9.014, 7.652, 12.189], [6.978, 5.323, 11.371], [3.876, 2.362, 23.55], [8.915, 0.38, 19.29], [2.587, 4.116, 23.92], [2.358, 5.915, 19.705], [1.21, 4.114, 22.45], [0.088, 9.365, 22.153], [7.868, 5.858, 21.959], [7.862, 9.359, 21.958], [6.942, 4.074, 20.167], [3.872, 9.362, 23.55], [6.554, 0.526, 20.343], [5.341, 5.863, 22.152], [5.026, 7.612, 23.971], [9.006, 2.835, 18.168], [2.614, 9.363, 21.967], [2.275, 5.8, 15.892], [8.79, 7.778, 18.903], [10.304, 4.364, 17.662], [1.158, 2.621, 18.064], [7.832, 7.611, 23.911], [3.77, 2.362, 18.227], [1.753, 4.098, 20.316], [1.209, 7.615, 22.452], [9.444, 8.701, 16.186], [2.581, 0.613, 23.921], [2.276, 9.514, 19.749], [1.536, 7.661, 20.28], [3.878, 5.862, 23.548], [7.348, 0.286, 15.625], [6.461, 4.114, 22.445], [4.727, 9.11, 14.464], [10.273, 7.615, 23.975], [5.028, 4.113, 23.972], [2.584, 7.616, 23.923], [6.613, 3.442, 15.491], [4.694, 0.028, 16.774], [9.121, 9.362, 23.542], [2.618, 5.866, 21.966], [0.09, 2.365, 22.154], [5.337, 9.365, 22.155], [4.194, 5.997, 19.038], [9.123, 2.364, 23.543], [5.107, 0.466, 18.675], [7.852, 2.174, 19.666], [5.024, 0.614, 23.974], [2.366, 2.222, 19.746], [7.831, 0.615, 23.907], [10.271, 0.614, 23.971], [8.303, 7.292, 17.019], [3.654, 0.607, 20.037], [7.834, 4.116, 23.92], [3.963, 8.852, 18.892], [6.454, 0.614, 22.442], [7.864, 2.372, 21.959], [7.762, 9.293, 19.82], [0.093, 5.866, 22.158], [10.275, 4.112, 23.973], [1.165, 0.692, 20.324], [1.207, 0.614, 22.45], [9.122, 5.862, 23.545], [6.442, 1.951, 18.292], [1.174, 7.501, 15.322], [6.457, 7.614, 22.441], [1.508, 5.719, 17.903], [7.868, 5.88, 19.858], [2.202, 1.436, 15.592], [6.671, 7.563, 20.389], [2.616, 2.36, 21.968], [5.131, 7.491, 18.029], [5.338, 2.365, 22.154], [7.741, 2.006, 14.845], [9.173, 5.632, 16.589], [6.451, 9.273, 18.307], [10.147, 0.7, 17.304], [3.901, 7.143, 16.448], [7.864, 1.593, 12.888], [2.504, 2.851, 16.686], [5.191, 6.988, 14.122], [7.561, 2.094, 10.165], [5.616, 3.959, 17.442], [5.972, 9.666, 15.738], [1.069, 4.176, 15.855], [9.615, 2.065, 15.376], [1.524, 9.894, 17.934], [2.737, 9.589, 15.889], [9.546, 7.881, 13.688], [6.512, 7.83, 16.094], [0.623, 9.963, 14.717], [3.142, 5.866, 13.932], [2.9, 4.863, 11.965], [9.617, 5.181, 19.376], [0.802, 1.871, 13.742]]}, "structure_after_r2SCAN": {"cell_angstrom": [10.5, 10.5, 29.0], "elements": "O O O O O O O O Si O Si O O O Si O Si O O Si O Si O O Si Si Si O O O Si O O O Si O Si O O O Si O O O O O O O O Si Si Si Si O Si O O O O Si O O Si O Si O Si O O O Si Si Hf O O Hf Hf O O O O Hf O O O O O Hf O Hf O O O O Hf O O Hf O Hf O Hf O O O O O O Hf O O O O Hf Hf Hf O Hf O O Hf O O O Hf O Hf O O O Hf Hf O O Hf O Hf O O O Hf O Hf O O La O O Ga La O La Ga O O O La O O O O La O La", "tags": "00101010110110110010100000011110010101010110100010100010111100111010101121212222121221211112112121121212221122221211212211212212212211211112121111111111111111111111", "positions_angstrom": [[5.346, 7.885, 5.344], [6.791, 5.822, 5.745], [6.46, 10.309, 10.161], [0.037, 2.566, 6.56], [5.413, 5.636, 11.691], [3.437, 4.273, 7.979], [8.059, 6.228, 11.928], [1.665, 0.792, 5.592], [3.726, 9.061, 11.045], [6.574, 5.6, 17.768], [1.586, 2.216, 6.354], [7.236, 5.053, 9.696], [0.955, 9.783, 9.87], [2.336, 8.826, 7.09], [7.658, 0.62, 9.399], [1.817, 3.747, 9.696], [7.77, 0.373, 6.193], [4.191, 5.452, 5.721], [3.551, 3.849, 16.142], [1.474, 7.513, 7.567], [5.497, 1.804, 11.869], [8.383, 5.905, 6.014], [7.542, 0.557, 7.788], [5.347, 9.317, 7.541], [9.937, 8.491, 5.804], [5.214, 8.133, 8.655], [2.143, 9.734, 5.729], [0.565, 3.819, 11.905], [5.141, 8.693, 11.777], [3.926, 8.55, 9.519], [10.414, 0.418, 10.487], [5.153, 6.782, 7.74], [8.458, 3.424, 7.88], [3.016, 2.56, 12.229], [2.932, 2.97, 8.794], [3.49, 0.139, 11.234], [5.375, 6.476, 6.143], [7.837, 8.728, 11.867], [8.534, 5.994, 7.639], [2.375, 8.226, 11.487], [9.028, 3.075, 6.382], [7.23, 3.825, 12.022], [9.847, 4.602, 9.663], [8.937, 9.77, 5.894], [10.233, 7.681, 11.106], [9.098, 7.178, 5.268], [3.725, 9.862, 5.288], [1.899, 6.135, 6.787], [9.028, 10.397, 9.813], [8.52, 4.809, 8.75], [6.542, 8.894, 10.94], [2.922, 4.879, 6.548], [5.168, 9.394, 5.912], [10.449, 7.977, 7.259], [10.452, 8.1, 14.887], [0.84, 8.941, 5.025], [6.462, 7.871, 9.667], [0.06, 1.953, 9.918], [0.08, 0.411, 12.051], [0.327, 3.496, 10.359], [6.382, 10.398, 5.479], [2.355, 1.893, 7.741], [1.08, 8.269, 10.42], [4.011, 2.328, 9.793], [7.046, 2.259, 11.712], [8.192, 1.866, 5.685], [3.996, 1.681, 11.323], [2.261, 3.598, 5.756], [1.513, 7.284, 9.181], [8.988, 4.465, 5.53], [8.961, 7.562, 12.132], [6.926, 5.23, 11.283], [3.495, 1.804, 23.193], [8.633, -0.22, 19.02], [2.206, 3.557, 23.563], [1.929, 5.344, 19.36], [0.83, 3.556, 22.093], [-0.293, 8.807, 21.796], [7.487, 5.3, 21.602], [7.482, 8.801, 21.602], [6.709, 3.538, 19.801], [3.492, 8.804, 23.194], [6.214, -0.039, 20.014], [4.96, 5.305, 21.795], [4.646, 7.054, 23.614], [8.935, 2.251, 18.037], [2.234, 8.805, 21.61], [2.284, 5.404, 15.668], [8.53, 7.252, 18.808], [10.087, 3.657, 16.942], [1.044, 2.081, 17.569], [7.452, 7.053, 23.554], [3.593, 1.861, 18.03], [1.261, 3.534, 19.962], [0.829, 7.057, 22.095], [9.598, 7.983, 16.273], [2.201, 0.055, 23.564], [2.02, 8.986, 19.406], [1.196, 7.127, 19.902], [3.497, 5.304, 23.191], [7.52, -0.136, 15.637], [6.081, 3.556, 22.088], [4.963, 8.593, 14.487], [9.892, 7.057, 23.618], [4.648, 3.555, 23.615], [2.204, 7.057, 23.566], [6.491, 3.002, 15.373], [4.642, -0.31, 16.495], [8.74, 8.804, 23.186], [2.237, 5.308, 21.609], [-0.29, 1.807, 21.797], [4.956, 8.807, 21.798], [3.833, 5.422, 18.935], [8.742, 1.806, 23.186], [4.8, 0.033, 18.425], [7.657, 1.6, 19.359], [4.643, 0.056, 23.617], [2.02, 1.68, 19.399], [7.45, 0.057, 23.551], [9.89, 0.056, 23.615], [8.405, 6.484, 16.833], [3.312, 0.123, 19.793], [7.453, 3.558, 23.564], [3.815, 8.422, 18.747], [6.073, 0.056, 22.085], [7.484, 1.814, 21.602], [7.462, 8.764, 19.483], [-0.287, 5.308, 21.802], [9.895, 3.554, 23.617], [0.81, 0.141, 19.927], [0.827, 0.056, 22.093], [8.742, 5.304, 23.188], [6.265, 1.418, 18.003], [1.283, 7.161, 15.045], [6.076, 7.056, 22.085], [1.243, 5.15, 17.505], [7.622, 5.36, 19.519], [2.375, 1.099, 15.08], [6.204, 7.002, 19.977], [2.235, 1.802, 21.611], [4.917, 6.91, 18.125], [4.958, 1.807, 21.797], [7.694, 1.638, 14.826], [9.062, 4.966, 15.794], [6.219, 8.743, 17.872], [9.986, 0.054, 17.043], [3.981, 6.578, 16.364], [7.876, 1.484, 12.847], [2.501, 2.356, 16.37], [5.43, 6.497, 14.172], [7.549, 2.051, 10.163], [5.447, 3.468, 17.326], [6.167, 9.137, 15.875], [1.109, 3.749, 15.336], [9.53, 2.017, 15.449], [1.552, 9.472, 17.545], [2.806, 9.3, 15.424], [9.534, 7.616, 13.623], [6.978, 7.335, 15.7], [0.407, 9.648, 14.816], [3.232, 5.541, 13.815], [2.964, 4.845, 11.792], [9.151, 4.846, 18.397], [0.768, 1.937, 13.605]]}, "run_times": ["melt and quench of 2 cells with the learned potential PET-MAD, 64 runs (164 atoms): 2,234 to 7,259 s each on 4 vCPUs (AMD EPYC, Intel Xeon).", "r²SCAN relaxation, 128 runs (164 atoms): 120 to 1,363 s each on 16 vCPUs (AMD EPYC, Intel Xeon).", "HSE06 single point, 4 runs (164 atoms): 431 to 812 s each on 16 vCPUs (AMD EPYC, Intel Xeon)."]}